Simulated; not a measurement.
{"formula": "InCrO3", "space_group": "Pnma", "property": "magnetic ordering temperature, exchange couplings and magnons", "method": {"name": "r²SCAN+U (U = 1 eV on Cr) fit to collinear orders' energies, with a classical Monte Carlo", "program": "The DFT code and UppASD 6.0.2", "known_error": "On oxides and fluorides with a U it was mostly too low, and came within a quarter of the measured ordering temperature for 7 of 9 in our first test but only 1 of 11 in a second, where it gave 0.1 to 2 times the measured one, and it was far too high for a ferromagnetic iodide."}, "notes": ["The couplings are from the energies of collinear orders, with the relaxed crystal held. 20 runs were made, in cells of up to 40 atoms. The k-meshes have 24 to 54 points.", "The magnons are from linear spin-wave theory without anisotropy.", "The Curie–Weiss temperature is much rougher than an ordering temperature, and can have the wrong sign where couplings compete.", "A coupling's neighbours are the number of such pairs that an atom of its first site has, on average.", "With the same couplings, quantum spins S would have mean-field and Curie–Weiss temperatures (S + 1)/S times as large as these classical ones.", "With a U the couplings and magnons may still be too strong. Classical spins order too low, which can hide that in the temperature.", "The remaining notes are on the crystal's structure and ground state.", "In our tests on oxides, the gap in r²SCAN with a U missed measured ones by 0.5 eV on average, and was about as often too wide as too narrow.", "r²SCAN+U can choose the wrong magnetic order, or give one to a crystal that really has none."], "structure": {"cell": {"a": 5.37, "b": 7.572, "c": 5.172}, "sites": [["In", "4c", 0.0612, 0.25, 0.4794], ["Cr", "4a", 0, 0, 0], ["O", "4c", 0.4415, 0.25, 0.6255], ["O", "8d", 0.1955, 0.5665, 0.6918]], "relaxed_in": "r²SCAN+U (U = 1 eV on Cr)", "starting_structure": "a calculated one from the Materials Project"}, "values": {"neel_temperature_K": 62, "mean_field_temperature_K": 83, "curie_weiss_temperature_K": -49, "model_keeps_the_order": true, "magnon_bandwidth_meV": 18, "fastest_magnon_speed_km_per_s": 5.0, "mean_spins_with_what_they_induce_μB": {"Cr": 3.0}, "chief_couplings": [{"pair": "Cr–Cr", "distance_Å": 3.73, "neighbours": 4, "spins": "opposed", "J_meV": -3.79}, {"pair": "Cr–Cr", "distance_Å": 3.79, "neighbours": 2, "spins": "parallel", "J_meV": 1.99}, {"pair": "Cr–Cr", "distance_Å": 5.17, "neighbours": 2, "spins": "parallel", "J_meV": -0.26}, {"pair": "Cr–Cr", "distance_Å": 5.31, "neighbours": 4, "spins": "opposed", "J_meV": -0.39}, {"pair": "Cr–Cr", "distance_Å": 5.31, "neighbours": 4, "spins": "opposed", "J_meV": -0.09}, {"pair": "Cr–Cr", "distance_Å": 5.37, "neighbours": 2, "spins": "parallel", "J_meV": 0.14}, {"pair": "Cr–Cr", "distance_Å": 6.41, "neighbours": 4, "spins": "parallel", "J_meV": -0.04}, {"pair": "Cr–Cr", "distance_Å": 6.57, "neighbours": 4, "spins": "parallel", "J_meV": -0.03}, {"pair": "Cr–Cr", "distance_Å": 7.46, "neighbours": 2, "spins": "parallel", "J_meV": 0.29}, {"pair": "Cr–Cr", "distance_Å": 7.57, "neighbours": 2, "spins": "parallel", "J_meV": 0.2}]}, "measured": ["The measured magnetic order is antiferromagnetic, in a C-type pattern, at 1.5 K, by neutron diffraction, on a polycrystal (Ding et al., arXiv:1702.04523, 2017).", "The measured Néel temperature is 93 K, from susceptibility and heat capacity (quoted by Ding et al., arXiv:1702.04523, 2017).", "A real order can be non-collinear, or repeat over a longer distance than any of the few arrangements that are calculated."], "ground_state": {"method": "r²SCAN+U", "program": "dft", "energy_above_hull_meV_per_atom": 39, "magnetic_order": "antiferromagnetic"}, "notes_on_the_results": {"notes": ["They are fitted to E = −Σ J e·e over pairs of unit vectors, so a positive J favours parallel spins. There are 10 couplings, out to 7.6 Å, which take in those of longer bonds. The fit has no separate term for one bond within that reach. The fit misses the energies by 0.06 meV per spin, where those energies span 19 meV per spin.", "All of one atom's couplings add up to: Cr +21.5 meV. In such a sum each counts as positive where it favours this order. In the model, parallel spins lie 17 meV per spin above this order, with the structure held.", "In the model this order is stable against every small turn, so no spiral, canting or other order lies lower."]}, "run_times": {"this_property": ["r²SCAN+U single point, 4 runs (20 atoms, 54 k-points, spin-polarised): 33 to 39 s each on 4 vCPUs (AMD EPYC), summing to 2.4 min.", "r²SCAN+U single point, 16 runs (40 atoms, spin-polarised): from 19 s (3×3×3 k-mesh) to 30 s (45 k-points) on 16 vCPUs (AMD EPYC), summing to 6.7 min.", "UppASD, classical Heisenberg Monte Carlo temperature scan with the model's ground state and spin waves (4 spins and 60 couplings per cell, supercells of some thousands of spins): 29 s on 16 vCPUs (AMD EPYC).", "Together these used 2.1 vCPU-hours."]}}